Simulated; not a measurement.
{"formula": "Ca5Pt2Sb", "space_group": "I4/mcm", "property": "relaxed structure and formation energy", "method": {"name": "r²SCAN", "program": "our DFT code", "known_error": "On alloys and other crystals with few anions or none in our tests, it missed measured formation enthalpies by 0.05 eV per atom and volumes by 1.5% on average. Its competing phases and elements may have used any of our builds. Put on one zero, their energies agreed within 0.13 meV per atom in nine of ten, but about one magnetic run in fifty ended in another state."}, "notes": ["A learned potential took the relaxation's first steps, and DFT finished it. No distortion of lower symmetry was looked for, except any that an order of spins or orbitals brings, so the crystal may be unstable against one.", "The values with spin–orbit coupling rest on a further run, with no atom moved. All the others leave it out. In our tests on six compounds, our DFT code and VASP differed by 0.01 eV per atom on average in the coupling's effect on the formation energy.", "The hull is built from a list of measured and predicted phases of these elements, in the same method. Most of those were relaxed by a learned potential and then loosely by DFT, which in a few left the potential's cell as it was.", "In our tests the cohesive energies of 22 transition metals missed by 0.4 eV per atom on average, and a compound carries its elements' errors in proportion.", "The states at the Fermi level are averaged over about 0.1 eV.", "A label such as Ca1 counts that element's sites, in the structure's order.", "The formation energy is relative to fcc Ca, fcc Pt and rhombohedral Sb.", "Our list of phases has no other structure of this formula, so none was compared."], "structure": {"cell": {"a": 7.78, "c": 14.546}, "sites": [["Ca", "4c", 0, 0, 0], ["Ca", "16l", 0.1716, 0.6716, 0.134], ["Pt", "8h", 0.3764, 0.8764, 0], ["Sb", "4a", 0, 0, 0.25]], "relaxed_in": "r²SCAN", "before_relaxation": {"source": "a calculated one, made by putting other elements into a structure from the Materials Project or the Crystallography Open Database and relaxing it with the learned potential PET-OMat", "space_group": "I4/mcm", "cell": {"a": 7.858, "c": 14.433}, "sites": [["Ca", "4c", 0, 0, 0], ["Ca", "16l", 0.1688, 0.6688, 0.1345], ["Pt", "8h", 0.3732, 0.8732, 0], ["Sb", "4a", 0, 0, 0.25]]}}, "values": {"formation_energy_eV_per_atom": -0.97, "energy_above_hull_meV_per_atom": 12, "cohesive_energy_eV_per_atom": 4.01, "band_gap_eV": 0.0, "states_at_fermi_level_per_eV_per_atom": 0.55, "unenhanced_sommerfeld_coefficient_mJ_per_K2_per_mol_of_atoms": 1.29, "density_g_per_cm3": 5.37, "volume_Å3_per_atom": 27.52, "magnetic_order": "none", "formation_energy_with_spin_orbit_eV_per_atom": -0.947, "band_gap_with_spin_orbit_eV": 0.0, "states_at_fermi_level_with_spin_orbit_per_eV_per_atom": 0.55, "dimensions_of_bonding": 3, "is_polar": false, "nearest_neighbours_Å": {"Pt–Pt": 2.72, "Ca–Pt": 2.98, "Ca–Sb": 3.34}, "neighbours": {"Ca1": "4 Pt at 3.08 Å, 8 Ca at 3.48 Å and 2 Sb at 3.64 Å", "Ca2": "3 Pt (1 at 2.98 and 2 at 3.04 Å), 2 Sb at 3.34 Å and 5 Ca at 3.48 to 3.90 Å", "Pt": "1 Pt at 2.72 Å and 8 Ca (2 at 2.98, 4 at 3.04 and 2 at 3.08 Å)", "Sb": "10 Ca (8 at 3.34 and 2 at 3.64 Å)"}, "lowest_mixture_of_other_formulas": [{"formula": "Ca3Pt2", "space_group": "R-3", "share_of_atoms": 0.5, "formation_energy_eV_per_atom": -0.911, "structure_is_from": "the Materials Project"}, {"formula": "Ca5Sb3", "space_group": "Pnma", "share_of_atoms": 0.333, "formation_energy_eV_per_atom": -1.194, "structure_is_from": "the Materials Project"}, {"formula": "Ca7Pt3", "space_group": "Pnma", "share_of_atoms": 0.167, "formation_energy_eV_per_atom": -0.769, "structure_is_by_analogy": true}], "energy_above_that_mixture_meV_per_atom": 12}, "notes_on_the_results": {"notes": ["The relaxed crystal is itself among the listed phases, one from Alexandria.", "The relaxation ended with a net 0.29 μB in its cell of 16 atoms, which counts as only a trace, so the final run had no spin."]}, "run_times": {"relaxation_and_ground_state": ["The learned potential PET-MAD, first guess at the structure, which DFT may not use (16 atoms): 13 s on 4 vCPUs (AMD EPYC).", "Our DFT code, r²SCAN single point, 4 runs (16 atoms): from 14 s (75 k-points, light settings) to 28 s (3×3×3 k-mesh, spin-polarised) on 4 vCPUs (AMD EPYC), summing to 86 s.", "Our DFT code, r²SCAN relaxation (16 atoms, 5×5×5 k-mesh, spin-polarised, 5 steps): 40 s on 16 vCPUs (AMD EPYC).", "Our DFT code, r²SCAN single point with band energies (16 atoms, 5×5×5 k-mesh, bands at 70 k-points): 14 s on 16 vCPUs (AMD EPYC).", "Our DFT code, r²SCAN single point with density of states (16 atoms, 75 k-points, 600-point k-mesh for the density of states): 15 s on 16 vCPUs (AMD EPYC).", "Our DFT code, r²SCAN+SOC single point with density of states (16 atoms, 75 k-points, 600-point k-mesh for the density of states): 51 s on 16 vCPUs (AMD EPYC).", "Together these used 39 vCPU-minutes."]}}